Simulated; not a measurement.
{"formula": "Sc4FeTe", "space_group": "C2/c", "property": "orbital make-up of the electronic states", "method": {"name": "r²SCAN, with Löwdin's projections of the states", "program": "our DFT code", "known_error": "In our tests on 61 crystals, our DFT code and VASP agreed within 0.05 eV on a centre and 1 point on a share nine times in ten, but another choice of orbitals often changes a share by 10 to 60% of itself, and typically moves a centre by 0.1 eV, or by 0.3 for an early metal's d and 0.7 for a metal's p."}, "notes": ["Our DFT code projects the states on free atoms' orbitals, made orthogonal by Löwdin's method, and our own script averages over energy, so counts and shares are approximate.", "A shell's centre is the mean energy of the middle 80% of its filled states, over all its element's atoms, and its marks are the means around their 10% and 90% points. Its count includes its share of the bonds, so a formally empty shell has one too.", "Energies are from the Fermi level, and states are counted down to −12 eV, or −17 for Sc 3d, Te 5s and Te 5p. A shell may have gaps between its marks, so its centre is a mean and needn't be a level. Weight in a distant band can pull a mark far out, and the centre too.", "Densities of states are of both spins, and are converged to about 5%, except beside narrow peaks and in dips. Those at the Fermi level are averaged over about 0.1 eV, so beside a steep edge they take in its tail.", "The rest of the states lies in shells that aren't named, such as most elements' outer s, or in no orbital, as between the atoms. Most metals' empty p shells aren't projected on, so their neighbours' counts and shares take in part of that weight.", "The d shell of Sc is wide enough to take in part of the neighbours' states, so its weight in the filled states and at the Fermi level can be too high.", "These states are calculated without spin–orbit coupling, which would split Te 5p.", "The remaining notes are on the crystal's structure and ground state.", "r²SCAN can give a metal moments that are too large, or that the real one lacks, and can choose the wrong order."], "structure": {"cell": {"a": 8.124, "b": 12.135, "c": 5.671, "beta": 109.23}, "sites": [["Sc", "8f", 0.1027, 0.1714, 0.0557], ["Sc", "8f", 0.2261, 0.4215, 0.3844], ["Fe", "4e", 0, -0.0013, 0.25], ["Te", "4e", 0, 0.6212, 0.25]], "relaxed_in": "r²SCAN", "starting_structure": "a calculated one from the Alexandria database"}, "values": {"filled_shells": {"Sc 3d": {"electrons_per_atom": 1.9, "centre_eV": -1.5, "lower_mark_eV": -4.2, "upper_mark_eV": -0.3}, "Fe 3d": {"electrons_per_atom": 6.9, "centre_eV": -2.19, "lower_mark_eV": -2.9, "upper_mark_eV": -0.9}, "Te 5s": {"electrons_per_atom": 1.7, "centre_eV": -12.77, "lower_mark_eV": -13.0, "upper_mark_eV": -10.9}, "Te 5p": {"electrons_per_atom": 4.6, "centre_eV": -4.63, "lower_mark_eV": -5.6, "upper_mark_eV": -2.7}}, "states_at_the_fermi_level_per_eV_per_atom": 0.48, "mean_states_per_eV_per_atom_in_ranges_from_the_fermi_level": {"−1.5 to 0 eV": 0.89, "−0.3 to 0 eV": 0.62, "0 to 0.3 eV": 0.76, "0 to 1.5 eV": 1.18}, "shares_at_the_fermi_level_percent": {"Sc 3d": 66, "Fe 3d": 14, "Te 5p": 1, "the rest": 18}, "states_at_the_fermi_level_per_eV_per_atom_of_its_element": {"Sc 3d": 0.47, "Fe 3d": 0.41, "Te 5s": 0.008, "Te 5p": 0.041}}, "ground_state": {"method": "r²SCAN", "program": "our DFT code", "energy_above_hull_meV_per_atom": 84, "magnetic_order": "antiferromagnetic"}, "notes_on_the_results": {"notes": ["Within 1.5 eV of the Fermi level the density of states, per eV and atom and averaged over about 0.1 eV, is highest (1.51) at the upper end of that range. Within 1.5 eV of the Fermi level it is lowest (0.47) at −0.05 eV."]}, "run_times": {"this_property": ["Our DFT code, r²SCAN single point with density of states (24 atoms, 105 k-points, 648-point k-mesh for the density of states, spin-polarised): 4.0 min on 16 vCPUs (AMD EPYC)."]}}